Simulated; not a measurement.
{"formula": "TlMoF4", "space_group": "C2/c", "property": "refractive index and optical absorption", "method": {"name": "r²SCAN+U by independent particles, moved to HSE06's gap, without excitons, local fields, phonons or spin–orbit coupling", "program": "dft", "known_error": "We have no test on magnets, and in our tests on 54 other crystals with direct gaps over 1.2 eV, it missed the refractive index measured below the gap by 3% on average."}, "notes": ["In a magnet one shift for all transitions is crude, and those within an ion's own shell, which colour many such crystals, are missing. With Tl, spin–orbit coupling could lower the edge by anything from almost nothing to about 1.2 eV, and no value from this spectrum is corrected for that. If p, d or f levels of Tl form a band edge, spin–orbit coupling mixes them, which can brighten a weak or forbidden transition, though not one that parity forbids, and can shrink the spread between polarisations.", "Spin–orbit coupling, which is left out, may change the gap and this spectrum.", "The onsets share the error of HSE06's gap. In our one test on a magnet of a 4d or 5d metal HSE06's gap was about 2 eV wider than the measured one, and in 44 magnetic insulators of 3d metals it missed by 0.7 eV on average.", "Coordinates of k are in the reciprocal axes of the conventional cell.", "The remaining notes are on the crystal's structure and ground state.", "The gap in r²SCAN+U may be too narrow, but a U on Mo or W can also open a gap in a crystal that is really a metal.", "r²SCAN+U can choose the wrong magnetic order, or give one to a crystal that really has none."], "structure": {"cell": {"a": 13.751, "b": 5.278, "c": 5.716, "beta": 107.74}, "sites": [["Tl", "4e", 0, 0.2276, 0.25], ["Mo", "4c", 0.25, 0.25, 0], ["F", "8f", 0.1054, 0.3821, 0.9422], ["F", "8f", 0.2053, 0.0658, 0.6614]], "relaxed_in": "r²SCAN+U (U = 2.7 eV on Mo)", "starting_structure": "a calculated one, made by putting other elements into a structure from the Materials Project or the Crystallography Open Database and relaxing it with the learned potential PET-OMat"}, "values": {"refractive_index_at_long_wavelengths": 1.78, "electronic_permittivity": 3.18, "refractive_index_at_589_nm": 1.82, "refractive_index_at_589_nm_by_polarisation": {"at 36° from a": 1.8, "along b": 1.82, "at 18° from c": 1.85}, "birefringence_at_long_wavelengths": 0.033, "birefringence_at_589_nm": 0.044, "abbe_number": 28, "onset_of_direct_absorption_at_1_per_μm_eV": 4.15, "onset_above_band_gap_eV": 0.43, "onset_of_direct_absorption_at_10_per_μm_eV": 5.24, "direct_absorption_at_589_nm_per_μm": 0, "efficiency_of_an_ideal_solar_cell_0.5_μm_thick_by_direct_absorption_percent": 0.0}, "ground_state": {"method": "r²SCAN+U", "program": "dft", "energy_above_hull_meV_per_atom": 0, "magnetic_order": "antiferromagnetic"}, "notes_on_the_results": {"notes": ["Every transition is moved up by 0.08 eV, which makes the least direct gap 3.77 eV, as in HSE06. The band gap in HSE06 is 3.72 eV, and without phonons nothing is absorbed between the two.", "The transition across r²SCAN+U's least direct gap, at the zone-boundary point k = (1, 0, 0), is forbidden or nearly so: its Kane energy 2|p|²/m is under 0.01 eV. The first transition at that point whose mean Kane energy is 1 eV or more lies 0.89 eV higher.", "Direct absorption that is under 1 per μm, but can still matter in a thick piece, begins at the least direct gap of 3.77 eV.", "Some polarisation reaches 1 per μm at 4.13 eV, and at 4.33 eV all of them do, a spread of 0.20 eV. The first polarisation lies nearly perpendicular to the ab plane and the last nearly perpendicular to the bc plane, 83° apart.", "Up to 11 eV, the mean ε₂, smoothed by 0.1 eV, has peaks of 0.56 at 4.7 eV, 2.8 at 5.6 eV, 4.1 at 7.7 eV and 3.1 at 9.7 eV."]}, "run_times": {"this_property": ["HSE06 single point with band energies (12 atoms, 36 k-points, bands at 3 k-points, spin-polarised): 16 s on 16 vCPUs (AMD EPYC 9R45).", "PBEsol+U single point (12 atoms, 15 k-points, spin-polarised): 4 s on 4 vCPUs (AMD EPYC 9R45).", "HSE06 single point (12 atoms, 36 k-points, spin-polarised): 18 s on 16 vCPUs (Intel Xeon).", "r²SCAN+U single point with independent-particle optics (12 atoms, 200 k-points, 100-point k-mesh for the optics, 106 bands, k·p interpolation between the k-points, spin-polarised): 34 s on 16 vCPUs (AMD EPYC).", "r²SCAN+U single point with independent-particle optics (12 atoms, 200 k-points, 1 k-point for the optics, 33 empty bands, spin-polarised): 43 s on 16 vCPUs (Intel Xeon).", "Together these used 30 vCPU-minutes."]}}